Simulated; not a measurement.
{"material": "amorphous In₇₁Ga₁₆Zn₁₃ oxide", "nominal_atomic_percent": {"Ga": 6.57, "In": 29.16, "O": 58.93, "Zn": 5.34}, "how_its_cells_were_made": "The learned potential PET-MAD-S 1.6 cooled 6 melts of about 101 atoms (starting temperature 2900 to 3400 K) at 65 to 75 K/ps, with its pressure corrected to DFT's, to 45% of their starting temperature, and then to 300 K in a few ps. VASP, in r²SCAN+rVV10 without spin, then relaxed each glass's atoms and volume at 0 K. Springs kept the hot anions from pairing. So fast a quench leaves more disorder than a real glass has, and the composition may really crystallise or unmix.", "cells": 6, "density": {"method": "The volume that VASP's r²SCAN+rVV10 gave after the learned potential's quench.", "known_error": "It was 4% from the measured density (root mean square) in 45 oxide glasses and dense films.", "g_per_cm3": 6.65}, "thermal_conductivity": {"method": "Calculated by the harmonic theory of Allen and Feldman, in r²SCAN+rVV10 without spin, by our plane-wave PAW DFT code. That relaxed each cell's atoms again at its volume, to 0.003 eV/Å, and found its force constants by perturbation theory, at 500 eV and Γ. They were interpolated to 4×4×4 wavevectors, with the long-ranged forces of the Born charges. A mode's diffusivity sums its couplings to the others by the heat flux, and we gave that sum's delta function a Gaussian's standard deviation of 0.97 to 1 meV, which is four spacings of the lower half of the modes. The modes have Bose–Einstein statistics, and the structure is frozen at every temperature. Anharmonicity, the long free paths of sound waves, any electrons' heat and a film's interfaces are left out.", "known_error": "It usually reads low, and it failed its check on films. For about 55 bulk oxide glasses at room temperature, it gave a median 0.8 of the measured value, and 0.65 to 1.1 for eight in ten. About a quarter of those were measured as diffusivities, which we multiplied by our own heat capacities. For 19 oxide and nitride films the median was 0.8 too, but that range was 0.5 to 1.6, and it predicted the changes between one laboratory's films no better than assuming none. In–Zn and In–Ga–Zn oxides read 0.45 to 0.75, and no oxide of Hf or Zr could be checked. Other temperatures are nearly unchecked, and the cold values can be much lower still, as Si₃N₄'s was at 100 K.", "numerical_tests": "In tests on three to fourteen oxide cells each, other k-points, a higher cutoff or HSE06 moved the value at 300 K by under 2%. Twice the atoms moved Al₂O₃'s by 2%, and SiO₂'s by −1 ± 8%. VASP's force constants, with our own sum, agreed within 3% in two cells.", "cautions": ["Some of these results are doubtful; see the notes after them."], "at_300_k_w_per_m_k": 0.815, "its_standard_error_over_the_cells": 0.009, "by_cell_at_300_k_w_per_m_k": {"1": 0.82, "2": 0.813, "3": 0.82, "4": 0.84, "5": 0.825, "6": 0.774}, "thermal_diffusivity_at_300_k_mm2_per_s": 0.317, "by_temperature_w_per_m_k": {"100 K": 0.461, "150 K": 0.605, "200 K": 0.704, "250 K": 0.77, "300 K": 0.815, "400 K": 0.869, "500 K": 0.898, "600 K": 0.915}, "notes_on_the_results": {"cautions": ["In cell 6, the Bragg reflections are near or over our limit for a glass, so there may be some crystalline order."]}}, "minimum_thermal_conductivity": {"method": "Cahill and Pohl's formula, for comparison, with the speeds of sound from Voigt's averages of VASP's r²SCAN+rVV10 elastic constants. For those a learned potential proposed how the ions follow a strain.", "known_error": "For about 75 oxides and nitrides, the value at 300 K was a median 1.0 times the measured one, and 0.7 to 1.6 for eight in ten. Such cells' Young's moduli average about a fifth under the measured ones, so the speeds are probably a tenth low.", "longitudinal_and_transverse_speeds_km_per_s": [5.11, 2.54], "at_300_k_w_per_m_k": 0.93, "at_high_temperature_w_per_m_k": 1.0}, "thermodynamics": {"method": "Our harmonic sums over the same r²SCAN+rVV10 modes of our DFT code, at constant volume.", "known_error": "They weren't checked against measurements. They leave out anharmonicity, expansion, the glass transition and the configurational entropy.", "heat_capacity_j_per_g_k": {"100 K": 0.175, "150 K": 0.254, "200 K": 0.313, "250 K": 0.357, "300 K": 0.387, "400 K": 0.425, "500 K": 0.446, "600 K": 0.458}, "vibrational_entropy_at_300_k_j_per_k_and_mole_of_atoms": 22.0, "zero_point_energy_mev_per_atom": 61.1}, "vibrations": {"method": "Our sums over the same harmonic r²SCAN+rVV10 modes and Allen–Feldman diffusivities of our DFT code, with the cells pooled. A participation ratio is 1 where all atoms share a mode's energy equally.", "known_error": "They weren't checked against measurements. In four cells of various glasses, VASP's wavenumbers agreed within about 5 cm⁻¹ (root mean square). So small a cell describes the lowest band poorly, and overstates a localised mode's participation ratio.", "columns": ["per cent of the modes", "their mean diffusivity in mm²/s", "per cent of the conductivity at 300 K", "their mean participation ratio at Γ", "per cent of the infrared intensity at Γ, by the Born charges of every cell"], "by_wavenumber_per_cm": {"0 to 50": [1.8, 0.889, 6.4, 0.17, 0.2], "50 to 100": [9.3, 0.47, 17.2, 0.28, 1.5], "100 to 150": [12.8, 0.405, 20.0, 0.32, 2.7], "150 to 200": [9.9, 0.386, 14.4, 0.36, 4.2], "200 to 250": [8.6, 0.271, 8.4, 0.36, 5.9], "250 to 300": [7.3, 0.189, 4.7, 0.32, 9.0], "300 to 350": [6.9, 0.212, 4.8, 0.29, 13.1], "350 to 400": [6.7, 0.267, 5.5, 0.27, 15.6], "400 to 450": [6.6, 0.284, 5.4, 0.28, 16.9], "450 to 500": [6.8, 0.266, 4.8, 0.27, 10.8], "500 to 550": [6.6, 0.227, 3.6, 0.26, 7.5], "550 to 600": [6.2, 0.186, 2.6, 0.21, 5.3], "600 to 650": [4.9, 0.152, 1.5, 0.16, 3.3], "650 to 700": [3.5, 0.092, 0.6, 0.1, 2.6], "700 to 750": [1.8, 0.034, 0.1, 0.05, 1.3], "750 to 800": [0.2, 0.004, 0.0, 0.02, 0.2], "800 to 850": [0.1, 0.006, 0.0, 0.02, 0.1]}}, "dielectric_response": {"method": "Perturbation theory in r²SCAN+rVV10 by our DFT code, on a shifted 2×2×2 mesh, with the ions' part from the harmonic modes at Γ. One soft mode can dominate that part in a cell, so these are medians over every cell.", "known_error": "These weren't themselves checked against measurements. In 356 oxide cells both constants were a median 2% above those of a method in VASP, whose static constant erred by about 25% against measured oxides. That one was 1.6 to 1.8 times too high for five of nine films with much La or Zr, and only 0.4 to 0.6 of the four highest measured constants, those of Nb₂O₅, SrTa₂O₆, LaLuO₃ and a bismuth borate.", "electronic_dielectric_constant": 4.43, "static_dielectric_constant": 16.5, "mean_born_charges_e": {"Ga": 2.99, "In": 3.26, "O": -2.15, "Zn": 2.19}}, "run_times": ["r²SCAN+rVV10 relaxation, perturbation theory with a field and Allen–Feldman sums in our DFT code, 6 runs (100 to 102 atoms): 713 to 1,069 s each on 16 vCPUs (AMD EPYC)."]}